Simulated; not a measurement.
{"formula": "Nb3V2Mo", "space_group": "Cmmm", "property": "orbital make-up of the electronic states", "method": {"name": "r²SCAN, with Löwdin's projections of the states", "program": "our DFT code", "known_error": "In our tests on 61 crystals, our DFT code and VASP agreed within 0.05 eV on a centre and 1 point on a share nine times in ten, but another choice of orbitals often changes a share by 10 to 60% of itself, and typically moves a centre by 0.1 eV, or by 0.3 for an early metal's d and 0.7 for a metal's p."}, "notes": ["Our DFT code projects the states on free atoms' orbitals, made orthogonal by Löwdin's method, and our own script averages over energy, so counts and shares are approximate.", "A shell's centre is the mean energy of the middle 80% of its filled states, over all its element's atoms, and its marks are the means around their 10% and 90% points. Its count includes its share of the bonds, so a formally empty shell has one too.", "Energies are from the Fermi level, and states are counted down to −17 eV. A shell may have gaps between its marks, so its centre is a mean and needn't be a level. Weight in a distant band can pull a mark far out, and the centre too.", "Densities of states are of both spins, and are converged to about 5%, except beside narrow peaks and in dips. Those at the Fermi level are averaged over about 0.1 eV, so beside a steep edge they take in its tail.", "The rest of the states lies in shells that aren't named, such as most elements' outer s, or in no orbital, as between the atoms. Most metals' empty p shells aren't projected on, so their neighbours' counts and shares take in part of that weight.", "The remaining notes are on the crystal's structure and ground state.", "r²SCAN can give a metal moments that are too large, or that the real one lacks, and can choose the wrong order.", "r²SCAN's large moments on V made several metals' volumes over 5% too large in our tests."], "caution": "The crystal's structure or ground state is in some doubt; see the notes after the results.", "structure": {"cell": {"a": 4.505, "b": 13.602, "c": 6.393}, "sites": [["Nb", "4k", 0, 0, 0.2519], ["Nb", "8n", 0, 0.3322, 0.2511], ["V", "2b", 0.5, 0, 0], ["V", "2c", 0.5, 0, 0.5], ["V", "4i", 0, 0.1676, 0], ["Mo", "4j", 0, 0.1646, 0.5]], "relaxed_in": "r²SCAN", "starting_structure": "a calculated one from the Alexandria database"}, "values": {"filled_shells": {"Nb 4d": {"electrons_per_atom": 4.3, "centre_eV": -1.98, "lower_mark_eV": -3.6, "upper_mark_eV": -0.5}, "V 3d": {"electrons_per_atom": 3.8, "centre_eV": -1.44, "lower_mark_eV": -3.1, "upper_mark_eV": -0.3}, "Mo 4d": {"electrons_per_atom": 5.3, "centre_eV": -2.06, "lower_mark_eV": -3.6, "upper_mark_eV": -0.6}}, "states_at_the_fermi_level_per_eV_per_atom": 0.88, "mean_states_per_eV_per_atom_in_ranges_from_the_fermi_level": {"−1.5 to 0 eV": 1.32, "−0.3 to 0 eV": 1.1, "0 to 0.3 eV": 0.9, "0 to 1.5 eV": 0.69}, "shares_at_the_fermi_level_percent": {"Nb 4d": 38, "V 3d": 36, "Mo 4d": 10, "the rest": 16}, "states_at_the_fermi_level_per_eV_per_atom_of_its_element": {"Nb 4d": 0.67, "V 3d": 0.96, "Mo 4d": 0.51}}, "ground_state": {"method": "r²SCAN", "program": "our DFT code", "energy_above_hull_meV_per_atom": 55, "magnetic_order": "antiferromagnetic"}, "notes_on_the_results": {"notes": ["Within 1.5 eV of the Fermi level the density of states, per eV and atom and averaged over about 0.1 eV, is highest (1.52) at −0.75 eV. Within 1.5 eV of the Fermi level it is lowest (0.47) at +0.85 eV.", "The remaining notes are on the crystal's structure and ground state.", "In its magnetic order, a distortion shifts atoms by up to 0.01 Å, which is averaged out in the structure that is given."]}, "run_times": {"this_property": ["Our DFT code, r²SCAN single point with density of states (24 atoms, 192 k-points, 1,350-point k-mesh for the density of states, spin-polarised): 11 min on 16 vCPUs (AMD EPYC)."]}}